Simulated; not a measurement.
{"formula": "ZnCr2O7", "space_group": "P2_1", "property": "infrared spectrum", "method": {"name": "r²SCAN, from the harmonic vibrations at Γ and the Born charges", "program": "dft", "known_error": "In our tests of r²SCAN on 200 measured infrared and Raman lines of 41 crystals, half of the frequencies were within 1.6% and nine in ten within 7%, soft ones worst, but no intensity was compared with a measurement."}, "notes": ["By symmetry, the optical modes are 29A + 28B, seen in both Raman and infrared spectra.", "Only a few kinds of bond are examined in naming a mode's motion, so it may also stretch others.", "The lines are at their harmonic, transverse frequencies. Stability away from Γ wasn't calculated. Intensities are areas, averaged over directions and for a mole of the formula as it's written. A relative one has the largest as 100. Brackets give the direction of the field that is absorbed. Only the main shares of the kinetic energy are given.", "The remaining notes are on the crystal's structure and ground state.", "In a chromate or an alkali metal's vanadate, the gap in r²SCAN can be too wide, as four were by 15 to 23% in our tests."], "caution": "The crystal's structure or ground state is in some doubt; see the notes after the results.", "structure": {"cell": {"a": 6.344, "b": 8.039, "c": 6.43, "beta": 102.32}, "sites": [["Zn", "2a", -0.0373, 0, 0.3505], ["Cr", "2a", 0.0721, 0.9154, 0.8497], ["Cr", "2a", 0.4414, 0.9986, 0.2565], ["O", "2a", 0.0547, 0.7337, 0.7392], ["O", "2a", 0.0014, 0.0565, 0.668], ["O", "2a", 0.0742, 0.4267, -0.0243], ["O", "2a", 0.2636, 0.9302, 0.3863], ["O", "2a", 0.3234, 0.4094, 0.6625], ["O", "2a", 0.3353, 0.9484, 0.9877], ["O", "2a", 0.4612, 0.1923, 0.2747]], "relaxed_in": "r²SCAN", "starting_structure": "a calculated one from the Alexandria database"}, "values": {"infrared_active_lines": 57, "strongest_line_cm-1": 778, "its_intensity_km_per_mol": 2057, "total_intensity_km_per_mol": 6292, "highest_polar_longitudinal_frequency_cm-1": 1085, "lines": [{"frequency_cm-1": 30, "symmetry": "A (∥ b)", "relative_intensity": 0, "raman_active": true, "kinetic_energy": "O 49%, Zn 29%, Cr 22%"}, {"frequency_cm-1": 35, "symmetry": "B (⊥ b)", "relative_intensity": 0, "raman_active": true, "kinetic_energy": "O 72%, Zn 15%"}, {"frequency_cm-1": 40, "symmetry": "A (∥ b)", "relative_intensity": 0, "raman_active": true, "kinetic_energy": "O 42%, Cr 29%, Zn 28%"}, {"frequency_cm-1": 63, "symmetry": "B (⊥ b)", "relative_intensity": 0, "raman_active": true, "kinetic_energy": "O 72%, Cr 26%"}, {"frequency_cm-1": 72, "symmetry": "A (∥ b)", "relative_intensity": 0, "raman_active": true, "kinetic_energy": "O 68%, Cr 28%"}, {"frequency_cm-1": 77, "symmetry": "A (∥ b)", "relative_intensity": 0, "raman_active": true, "kinetic_energy": "O 66%, Cr 31%", "motion": "turns Cr₂O₇ groups"}, {"frequency_cm-1": 81, "symmetry": "B (⊥ b)", "relative_intensity": 1, "raman_active": true, "kinetic_energy": "O 73%"}, {"frequency_cm-1": 97, "symmetry": "A (∥ b)", "relative_intensity": 0, "raman_active": true, "kinetic_energy": "O 70%, Cr 25%", "motion": "turns Cr₂O₇ groups"}, {"frequency_cm-1": 99, "symmetry": "B (⊥ b)", "relative_intensity": 0, "raman_active": true, "kinetic_energy": "O 73%, Cr 22%", "motion": "turns Cr₂O₇ groups"}, {"frequency_cm-1": 115, "symmetry": "B (⊥ b)", "relative_intensity": 3, "raman_active": true, "kinetic_energy": "O 43%, Zn 37%, Cr 19%"}, {"frequency_cm-1": 118, "symmetry": "A (∥ b)", "relative_intensity": 0, "raman_active": true, "kinetic_energy": "O 56%, Zn 38%"}, {"frequency_cm-1": 126, "symmetry": "B (⊥ b)", "relative_intensity": 0, "raman_active": true, "kinetic_energy": "O 59%, Cr 23%, Zn 19%"}, {"frequency_cm-1": 131, "symmetry": "A (∥ b)", "relative_intensity": 0, "raman_active": true, "kinetic_energy": "O 45%, Zn 39%, Cr 17%"}, {"frequency_cm-1": 140, "symmetry": "B (⊥ b)", "relative_intensity": 4, "raman_active": true, "kinetic_energy": "Zn 47%, O 39%"}, {"frequency_cm-1": 161, "symmetry": "A (∥ b)", "relative_intensity": 0, "raman_active": true, "kinetic_energy": "O 75%"}, {"frequency_cm-1": 171, "symmetry": "B (⊥ b)", "relative_intensity": 0, "raman_active": true, "kinetic_energy": "Zn 45%, O 42%"}, {"frequency_cm-1": 181, "symmetry": "A (∥ b)", "relative_intensity": 2, "raman_active": true, "kinetic_energy": "Zn 55%, O 34%"}, {"frequency_cm-1": 217, "symmetry": "A (∥ b)", "relative_intensity": 0, "raman_active": true, "kinetic_energy": "O 81%", "motion": "bends Cr₂O₇ groups"}, {"frequency_cm-1": 225, "symmetry": "B (⊥ b)", "relative_intensity": 3, "raman_active": true, "kinetic_energy": "O 86%", "motion": "bends Cr₂O₇ groups"}, {"frequency_cm-1": 238, "symmetry": "A (∥ b)", "relative_intensity": 0, "raman_active": true, "kinetic_energy": "O 79%, Cr 16%", "motion": "bends Cr₂O₇ groups"}, {"frequency_cm-1": 243, "symmetry": "B (⊥ b)", "relative_intensity": 0, "raman_active": true, "kinetic_energy": "O 81%, Cr 19%", "motion": "bends Cr₂O₇ groups"}, {"frequency_cm-1": 246, "symmetry": "A (∥ b)", "relative_intensity": 0, "raman_active": true, "kinetic_energy": "O 77%, Cr 17%", "motion": "bends Cr₂O₇ groups"}, {"frequency_cm-1": 246, "symmetry": "B (⊥ b)", "relative_intensity": 2, "raman_active": true, "kinetic_energy": "O 67%, Cr 20%", "motion": "bends Cr₂O₇ groups"}, {"frequency_cm-1": 284, "symmetry": "B (⊥ b)", "relative_intensity": 2, "raman_active": true, "kinetic_energy": "O 71%, Cr 19%", "motion": "bends Cr₂O₇ groups"}, {"frequency_cm-1": 284, "symmetry": "A (∥ b)", "relative_intensity": 0, "raman_active": true, "kinetic_energy": "O 72%, Cr 23%", "motion": "bends Cr₂O₇ groups"}, {"frequency_cm-1": 329, "symmetry": "A (∥ b)", "relative_intensity": 0, "raman_active": true, "kinetic_energy": "O 95%", "motion": "bends Cr₂O₇ groups"}, {"frequency_cm-1": 332, "symmetry": "B (⊥ b)", "relative_intensity": 0, "raman_active": true, "kinetic_energy": "O 93%", "motion": "bends Cr₂O₇ groups"}, {"frequency_cm-1": 353, "symmetry": "B (⊥ b)", "relative_intensity": 2, "raman_active": true, "kinetic_energy": "O 65%, Cr 28%", "motion": "bends Cr₂O₇ groups"}, {"frequency_cm-1": 354, "symmetry": "A (∥ b)", "relative_intensity": 0, "raman_active": true, "kinetic_energy": "O 60%, Cr 29%", "motion": "bends Cr₂O₇ groups"}, {"frequency_cm-1": 356, "symmetry": "A (∥ b)", "relative_intensity": 0, "raman_active": true, "kinetic_energy": "O 85%, Cr 15%", "motion": "bends Cr₂O₇ groups"}, {"frequency_cm-1": 367, "symmetry": "A (∥ b)", "relative_intensity": 0, "raman_active": true, "kinetic_energy": "O 70%, Cr 25%", "motion": "bends Cr₂O₇ groups"}, {"frequency_cm-1": 367, "symmetry": "B (⊥ b)", "relative_intensity": 4, "raman_active": true, "kinetic_energy": "O 68%, Cr 24%", "motion": "bends Cr₂O₇ groups"}, {"frequency_cm-1": 375, "symmetry": "A (∥ b)", "relative_intensity": 0, "raman_active": true, "kinetic_energy": "O 87%", "motion": "bends Cr₂O₇ groups"}, {"frequency_cm-1": 378, "symmetry": "B (⊥ b)", "relative_intensity": 0, "raman_active": true, "kinetic_energy": "O 85%, Cr 15%", "motion": "bends Cr₂O₇ groups"}, {"frequency_cm-1": 382, "symmetry": "B (⊥ b)", "relative_intensity": 0, "raman_active": true, "kinetic_energy": "O 85%", "motion": "bends Cr₂O₇ groups"}, {"frequency_cm-1": 414, "symmetry": "B (⊥ b)", "relative_intensity": 1, "raman_active": true, "kinetic_energy": "O 86%", "motion": "bends Cr₂O₇ groups"}, {"frequency_cm-1": 417, "symmetry": "A (∥ b)", "relative_intensity": 0, "raman_active": true, "kinetic_energy": "O 85%", "motion": "bends Cr₂O₇ groups"}, {"frequency_cm-1": 418, "symmetry": "A (∥ b)", "relative_intensity": 0, "raman_active": true, "kinetic_energy": "O 86%", "motion": "bends Cr₂O₇ groups"}, {"frequency_cm-1": 420, "symmetry": "B (⊥ b)", "relative_intensity": 4, "raman_active": true, "kinetic_energy": "O 80%", "motion": "bends Cr₂O₇ groups"}, {"frequency_cm-1": 455, "symmetry": "A (∥ b)", "relative_intensity": 1, "raman_active": true, "kinetic_energy": "O 90%", "motion": "bends Cr₂O₇ groups"}, {"frequency_cm-1": 459, "symmetry": "B (⊥ b)", "relative_intensity": 1, "raman_active": true, "kinetic_energy": "O 88%", "motion": "bends Cr₂O₇ groups"}, {"frequency_cm-1": 585, "symmetry": "B (⊥ b)", "relative_intensity": 2, "raman_active": true, "kinetic_energy": "O 57%, Cr 43%", "motion": "stretches Cr–O symmetrically"}, {"frequency_cm-1": 587, "symmetry": "A (∥ b)", "relative_intensity": 0, "raman_active": true, "kinetic_energy": "O 56%, Cr 44%", "motion": "stretches Cr–O symmetrically"}, {"frequency_cm-1": 774, "symmetry": "A (∥ b)", "relative_intensity": 1, "raman_active": true, "kinetic_energy": "O 76%, Cr 24%", "motion": "stretches Cr–O antisymmetrically"}, {"frequency_cm-1": 778, "symmetry": "B (⊥ b)", "relative_intensity": 100, "raman_active": true, "kinetic_energy": "O 76%, Cr 24%", "motion": "stretches Cr–O antisymmetrically"}, {"frequency_cm-1": 919, "symmetry": "A (∥ b)", "relative_intensity": 21, "raman_active": true, "kinetic_energy": "O 86%", "motion": "stretches Cr–O"}, {"frequency_cm-1": 929, "symmetry": "B (⊥ b)", "relative_intensity": 7, "raman_active": true, "kinetic_energy": "O 93%", "motion": "stretches Cr–O"}, {"frequency_cm-1": 934, "symmetry": "A (∥ b)", "relative_intensity": 0, "raman_active": true, "kinetic_energy": "O 67%, Cr 33%", "motion": "stretches Cr–O antisymmetrically"}, {"frequency_cm-1": 937, "symmetry": "B (⊥ b)", "relative_intensity": 56, "raman_active": true, "kinetic_energy": "O 69%, Cr 31%", "motion": "stretches Cr–O antisymmetrically"}, {"frequency_cm-1": 954, "symmetry": "A (∥ b)", "relative_intensity": 15, "raman_active": true, "kinetic_energy": "O 76%, Cr 24%", "motion": "stretches Cr–O"}, {"frequency_cm-1": 958, "symmetry": "B (⊥ b)", "relative_intensity": 10, "raman_active": true, "kinetic_energy": "O 80%, Cr 20%", "motion": "stretches Cr–O"}, {"frequency_cm-1": 976, "symmetry": "A (∥ b)", "relative_intensity": 0, "raman_active": true, "kinetic_energy": "O 70%, Cr 30%", "motion": "stretches Cr–O antisymmetrically"}, {"frequency_cm-1": 982, "symmetry": "B (⊥ b)", "relative_intensity": 21, "raman_active": true, "kinetic_energy": "O 74%, Cr 26%", "motion": "stretches Cr–O"}, {"frequency_cm-1": 988, "symmetry": "A (∥ b)", "relative_intensity": 20, "raman_active": true, "kinetic_energy": "O 85%, Cr 15%", "motion": "stretches Cr–O"}, {"frequency_cm-1": 1031, "symmetry": "B (⊥ b)", "relative_intensity": 6, "raman_active": true, "kinetic_energy": "O 72%, Cr 28%", "motion": "stretches Cr–O antisymmetrically"}, {"frequency_cm-1": 1064, "symmetry": "A (∥ b)", "relative_intensity": 10, "raman_active": true, "kinetic_energy": "O 73%, Cr 27%", "motion": "stretches Cr–O antisymmetrically"}, {"frequency_cm-1": 1079, "symmetry": "B (⊥ b)", "relative_intensity": 0, "raman_active": true, "kinetic_energy": "O 72%, Cr 28%", "motion": "stretches Cr–O antisymmetrically"}]}, "ground_state": {"method": "r²SCAN", "program": "dft", "energy_above_hull_meV_per_atom": 49, "magnetic_order": "none"}, "notes_on_the_results": {"notes": ["The Born charges, as means over directions and each element's atoms, are 2.76 for Zn, 3.34 for Cr and −1.35 for O. A line's dipole needn't follow from the mean Born charges, since their principal values run from 2.12 to 3.27 for Zn, from 2.42 to 4.40 for Cr and from −4.62 to −0.17 for O.", "The remaining notes are on the crystal's structure and ground state.", "The crystal's relaxation moved far from the starting structure."]}, "run_times": {"this_property": ["r²SCAN DFPT Γ-point phonons, permittivity and Born charges with their ground state (20 atoms, 60 k-points, further k-points of its own for the field's response): 1.9 min on 16 vCPUs (Intel Xeon)."]}}